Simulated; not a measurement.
{"series": "Mo adatoms on faces of Cu", "what_changes": "the face", "about": "These values are gathered from the members' own records, and the series may have further members that aren't given here. A pair of members is compared in the methods that have both. The methods disagree on it if two put it in opposite orders, each by more than any stated margin, and it's otherwise too close to tell if one is within that margin. Signs are counted likewise. A percentage is null where the mean size is within the margin. Agreement between methods doesn't show that they're right.", "quantities": [{"quantity": "barrier for hopping, in the easiest direction, in eV", "methods_and_checks": ["Plane-wave PAW in the DFT code. Sites and paths were searched on a learned potential that was corrected to each member's first method, and were converged in every semilocal one, while any hybrid's values are single points. A barrier for hopping is the highest saddle on the lowest route that was found from the adatom's lowest site to a copy of it, less that site's energy. On flat faces, mostly of metals, r²SCAN+rVV10's barriers have a median error of 26% against 87 measurements, which misses our mark of 20%."], "members": [{"member": "Cu(100)", "r²SCAN+rVV10": 0.429, "PBEsol": 0.58, "RPBE": 0.447}, {"member": "Cu(110)", "note": "Its own record lists a doubt, and the adatom is only metastable on the surface. A rearranged structure has an adsorption energy of -3.43 eV in r²SCAN+rVV10.", "r²SCAN+rVV10": 0.151, "PBEsol": 0.183, "RPBE": 0.154}, {"member": "Cu(111)", "r²SCAN+rVV10": 0.021, "PBEsol": 0.021, "RPBE": 0.019}], "agreement": {"margin": 0.02, "all methods": {"on_each_member's_sign": {"agree": 2, "disagree": 0, "too_close_to_tell": 1}, "on_each_pair's_order": {"agree": 3, "disagree": 0}}, "PBEsol against r²SCAN+rVV10": {"on_each_member's_sign": {"agree": 3, "disagree": 0}, "on_each_pair's_order": {"agree": 3, "disagree": 0}, "mean_difference": 0.061, "mean_absolute_difference_as_percent_of_the_mean_size": 30.4, "mean_absolute_difference_in_changes_between_members_as_percent_of_their_mean_size": 37.0}, "RPBE against r²SCAN+rVV10": {"on_each_member's_sign": {"agree": 2, "disagree": 0, "too_close_to_tell": 1}, "on_each_pair's_order": {"agree": 3, "disagree": 0}, "mean_difference": 0.00633, "mean_absolute_difference_as_percent_of_the_mean_size": 3.8, "mean_absolute_difference_in_changes_between_members_as_percent_of_their_mean_size": 4.9}}}, {"quantity": "barrier for exchange with a surface atom, in eV", "methods_and_checks": ["Plane-wave PAW in the DFT code. Sites and paths were searched on a learned potential that was corrected to each member's first method, and were converged in every semilocal one, while any hybrid's values are single points. In an exchange the adatom takes a surface atom's place, and that atom becomes the adatom. On flat faces, mostly of metals, r²SCAN+rVV10's barriers have a median error of 26% against 87 measurements, which misses our mark of 20%."], "members": [{"member": "Cu(100)", "r²SCAN+rVV10": 0.941, "PBEsol": 0.758, "RPBE": 0.703}, {"member": "Cu(110)", "note": "Its own record lists a doubt, and the adatom is only metastable on the surface. A rearranged structure has an adsorption energy of -3.43 eV in r²SCAN+rVV10.", "r²SCAN+rVV10": 0.234, "PBEsol": 0.161, "RPBE": 0.16}], "agreement": {"margin": 0.02, "all methods": {"on_each_member's_sign": {"agree": 2, "disagree": 0}, "on_each_pair's_order": {"agree": 1, "disagree": 0}}, "PBEsol against r²SCAN+rVV10": {"on_each_member's_sign": {"agree": 2, "disagree": 0}, "on_each_pair's_order": {"agree": 1, "disagree": 0}, "mean_difference": -0.128, "mean_absolute_difference_as_percent_of_the_mean_size": 21.8, "mean_absolute_difference_in_changes_between_members_as_percent_of_their_mean_size": 15.6}, "RPBE against r²SCAN+rVV10": {"on_each_member's_sign": {"agree": 2, "disagree": 0}, "on_each_pair's_order": {"agree": 1, "disagree": 0}, "mean_difference": -0.156, "mean_absolute_difference_as_percent_of_the_mean_size": 26.6, "mean_absolute_difference_in_changes_between_members_as_percent_of_their_mean_size": 23.2}}}, {"quantity": "adsorption energy, in eV", "methods_and_checks": ["Plane-wave PAW in the DFT code. Sites and paths were searched on a learned potential that was corrected to each member's first method, and were converged in every semilocal one, while any hybrid's values are single points. An adsorption energy is from the clean slab and the free atom, and is negative where the atom binds. Against 26 measured adsorption energies of metal atoms, nearly all on metals, r²SCAN+rVV10's median error is 26% (0.53 eV; always guessing the measured median gives 15%), and it binds too strongly in 21. That misses our mark of 10%."], "members": [{"member": "Cu(100)", "r²SCAN+rVV10": -2.67, "PBEsol": -3.159, "RPBE": -2.176}, {"member": "Cu(110)", "note": "Its own record lists a doubt, and the adatom is only metastable on the surface. A rearranged structure has an adsorption energy of -3.43 eV in r²SCAN+rVV10.", "r²SCAN+rVV10": -3.061, "PBEsol": -3.675, "RPBE": -2.57}, {"member": "Cu(111)", "r²SCAN+rVV10": -2.536, "PBEsol": -2.866, "RPBE": -2.032}], "agreement": {"margin": 0.02, "all methods": {"on_each_member's_sign": {"agree": 3, "disagree": 0}, "on_each_pair's_order": {"agree": 3, "disagree": 0}}, "PBEsol against r²SCAN+rVV10": {"on_each_member's_sign": {"agree": 3, "disagree": 0}, "on_each_pair's_order": {"agree": 3, "disagree": 0}, "mean_difference": -0.478, "mean_absolute_difference_as_percent_of_the_mean_size": 17.3, "mean_absolute_difference_in_changes_between_members_as_percent_of_their_mean_size": 54.1}, "RPBE against r²SCAN+rVV10": {"on_each_member's_sign": {"agree": 3, "disagree": 0}, "on_each_pair's_order": {"agree": 3, "disagree": 0}, "mean_difference": 0.496, "mean_absolute_difference_as_percent_of_the_mean_size": 18.0, "mean_absolute_difference_in_changes_between_members_as_percent_of_their_mean_size": 2.5}}}]}